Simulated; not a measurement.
{"formula": "KLu(C2O4)2·4H2O", "space_group": "I4_1/a", "property": "band gap", "method": {"name": "HSE06, without phonons or spin–orbit coupling, but for the values that name the coupling", "program": "dft", "known_error": "In our tests on crystals other than halides to which it gave 4 to 6 eV, HSE06 missed 14 measured band gaps by 0.4 eV on average, nearly always too narrow, and 28 edges of absorption by as much, either way."}, "notes": ["Coordinates of k are in the reciprocal axes of the conventional cell."], "structure": {"origin_choice": 2, "cell": {"a": 11.264, "c": 8.66}, "sites": [["K", "4a", 0, 0.25, 0.125], ["Lu", "4b", 0, 0.25, 0.625], ["H", "16f", 0.0912, 0.006, 0.8632], ["H", "16f", 0.1684, 0.4991, -0.0125], ["C", "16f", 0.0041, 0.4763, 0.4172], ["O", "16f", 0.004, 0.053, 0.6887], ["O", "16f", 0.0107, 0.3665, 0.4022], ["O", "16f", 0.1478, 0.4561, 0.0822]], "relaxed_in": "r²SCAN+rVV10", "starting_structure": "a measured one from the Crystallography Open Database"}, "values": {"band_gap_eV": 5.3, "gap_type": "indirect, but nearly direct", "valence_top_at": "zone-boundary point k = (0.5, 0, 0.5)", "conduction_bottom_at": "Γ", "least_direct_gap_eV": 5.31, "least_direct_gap_at": "Γ", "band_gap_with_spin_orbit_eV": 5.28}, "ground_state": {"method": "r²SCAN+rVV10", "program": "dft", "energy_above_hull_meV_per_atom": 31, "band_gap_eV": 3.93, "magnetic_order": "none"}, "notes_on_the_results": {"notes": ["The gap with spin–orbit coupling is HSE06's, less the 0.02 eV that the coupling takes from the gap in r²SCAN on this structure."]}, "run_times": {"this_property": ["HSE06 single point with band energies (52 atoms, 3×3×3 k-mesh, bands at 5 k-points): 46 s on 16 vCPUs (AMD EPYC).", "r²SCAN single point (52 atoms, 3×3×3 k-mesh): 16 s on 4 vCPUs (AMD EPYC).", "r²SCAN single point (52 atoms, 96 k-points): 12 s on 16 vCPUs (AMD EPYC).", "r²SCAN single point with band energies, 2 runs (52 atoms, 3×3×3 k-mesh): 9 s (bands at 9 k-points) and 14 s (bands at 28 k-points) on 16 vCPUs (AMD EPYC).", "r²SCAN+SOC single point with band energies (52 atoms, 3×3×3 k-mesh, with a search for the band edges over many further k-points): 24 s on 16 vCPUs (AMD EPYC).", "Together these used 29 vCPU-minutes.", "Of these, the runs added for a study of the band edges with spin–orbit coupling (methods run: r²SCAN, r²SCAN+SOC) used 17 vCPU-minutes.", "A calculation may also rest on runs that weren't added for it."]}}